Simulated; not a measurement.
{"subject": "Diffusion of N along the Σ19 (116)[1-10] symmetric tilt boundary of W (bcc)", "series": ["Solutes and the host's own atoms diffusing along the Σ19 (116)[1-10] symmetric tilt boundary of W (bcc), in which the moving element changes", "Diffusion of N along grain boundaries of W (bcc), in which the boundary changes", "Diffusion of N along the Σ19 (116)[1-10] symmetric tilt boundary of metals, in which the host changes"], "method": "Plane-wave PAW r²SCAN, at a cutoff of 510 eV, with no spin–orbit coupling, zero-point energy, tunnelling or entropy. The periodic cell has 100 sites and one defect, 8.2 Å from its images. Its size is fixed, as are the atoms at its second boundary, 13.2 Å away. The perfect crystal's cell has 128 sites, and meshes that are about as dense. A learned potential proposed the defect's forms and the hops between them, some of several atoms at once, within about 4.5 Å of the boundary. An optimiser of ours then relaxed on r²SCAN's forces the forms that might be lowest, and the forms and saddles of the lowest routes, aiming at 0.03 eV/Å, on 6 k-points and with a Gaussian smearing of 0.25 eV. Those runs had no spin. For some lesser hop it found only a path that stays under the route's top, and no saddle. Hops in which atoms pass from site to site in a ring round the cell were left out. Each relaxed hop was traced from end to end, in steps that move no atom by more than about 1 Å, so a short one may have no points but its ends and its top. No frequencies were calculated. Each energy is a single point on 33 k-points, with a search for lower electronic states, extrapolated from a smearing of 0.15 eV. There the program solves a few k-points and interpolates to the rest, and the search's trials take a coarser mesh. The other methods are such single points on r²SCAN's deciding structures, on 33 k-points, scaled to their own volume of W: PBEsol (480 eV, lengths × 0.9952) and RPBE (480 eV, lengths × 1.0091). Lengths, charges and moments are r²SCAN's. A route is a chain of hops that carries N on without end, at least partly along the named direction, and its migration barrier is its highest point over that defect's lowest form. Each activation energy counts from the lowest state in its own cell, so where the boundary binds the mover it can have a higher one than the crystal and still carry more. An activation energy adds the cost of forming that defect from the lowest state of N in the same cell, with the host's atoms taken from or given to the perfect crystal. N was made to travel only as an interstitial.", "known_errors": "In random cases without a gap, a second search, twice as hard and on another potential, changed the easiest direction's value by 0.03 eV on average (2% of the mean value), and by over 0.1 eV in 4 of 32, and the other direction's by 0.02 eV on average (1% of the mean value), and by over 0.1 eV in 3 of 32. In tests, mostly of metals' grain boundaries, a new search in a cell of about twice the area changed the easiest direction's value by 0.15 eV on average (8% of the mean value), and by over 0.1 eV in 7 of 12, and the other direction's by 0.13 eV on average (6% of the mean value), and by over 0.1 eV in 3 of 11. One ordered boundary or interface at 0 K isn't a real one, which is more disordered and has many routes.", "lab_check": "This sort missed its lab check, of activation energies in metals. Differences between guests in one metal were off by 0.41 eV, or 148% of their measured size. Differences between metals' self-diffusion were off by 0.50 eV, or 54% of their measured size. Most guests' measurements are of the triple product, which includes segregation, and were compared with the route's top over the guest in the perfect crystal. The median of three of our higher-energy boundaries stood for a polycrystal. Each was taken in its easiest direction, though a real polycrystal needs the harder ones too.", "clean_boundary": {"method": "r²SCAN", "crystal": "bcc", "sigma": 19, "disorientation_deg": 26.53, "energy_J_m2": 2.741, "excess_volume_A": 0.34, "work_of_separation_J_m2": 5.56, "roomiest_hole_radius_A": 2.26, "roomiest_hole_radius_in_the_bulk_A": 1.77, "repeat_in_coincidence_cells": 1, "found_by": "A search of 2,143 trials on interatomic potentials, ranked by the learned PET-MAD, varied the grains' slide, the boundary's number of atoms and its repeat, at the crystal's composition. r²SCAN relaxed the lowest candidates, and this is the lowest of those that ended soundly, or the simplest that ties with it."}, "in_the_perfect_crystal": [{"defect": "N on a site", "searched": {"PET-MAD": {"starts": 5, "forms": 1}, "r²SCAN": {"forms": 1}}, "forms": [{"form": "A", "N": {"neighbours_A": {"W": [2.04, 2.14, 2.14, 2.14, 2.15]}, "next_atom_beyond_those_A": 3.46, "Voronoi_volume_A3": 13.1, "from_the_nearest_W_site_A": 1.36, "Bader_charge_e": -1.5}, "over_the_lowest_form_eV": {"r²SCAN": 0.0}}], "lowest_form_over_the_lowest_state_of_N_here_eV": {"r²SCAN": 0.93, "PBEsol": 0.8, "RPBE": 0.73}}, {"defect": "N as an interstitial", "searched": {"PET-MAD": {"starts": 18, "forms": 1, "paths": 9}, "r²SCAN": {"forms": 1, "paths": 1}}, "forms": [{"form": "A", "N": {"neighbours_A": {"W": [1.91, 1.91, 2.21, 2.21, 2.21, 2.21]}, "next_atom_beyond_those_A": 3.56, "Voronoi_volume_A3": 9.4, "Bader_charge_e": -1.66}, "over_the_lowest_form_eV": {"r²SCAN": 0.0}}], "lowest_form_over_the_lowest_state_of_N_here_eV": {"r²SCAN": 0.0, "PBEsol": 0.0, "RPBE": 0.0}, "main_hops": [{"hop": 1, "between_forms": ["A", "A"], "atoms_that_move_A": [["N", 1.59]], "N_at_the_top": {"neighbours_A": {"W": [1.95, 1.95, 1.95, 1.95]}, "next_atom_beyond_those_A": 2.89, "Voronoi_volume_A3": 10.0, "Bader_charge_e": -1.54}, "top_over_its_two_ends_eV": {"r²SCAN": [0.82, 0.82]}, "top_over_the_lowest_form_eV": {"r²SCAN": 0.82}}], "lowest_route_in_any_direction": {"hops_in_a_repeat": 2, "repeat_A": 3.17, "highest_hop": 1, "migration_barrier_eV": {"r²SCAN": 0.82, "PBEsol": 0.76, "RPBE": 0.68}}}], "at_the_boundary": [{"defect": "N on a site", "searched": {"PET-MAD": {"starts": 33, "forms": 15}, "r²SCAN": {"forms": 4}}, "forms": [{"form": "A", "N": {"height_A": 0.34, "neighbours_A": {"W": [1.95, 1.99, 2.19, 2.28, 2.4]}, "next_atom_beyond_those_A": 3.48, "Voronoi_volume_A3": 13.4, "from_the_nearest_W_site_A": 1.6, "Bader_charge_e": -1.49}, "over_the_lowest_form_eV": {"r²SCAN": 0.0}}], "lowest_form_over_the_lowest_state_of_N_here_eV": {"r²SCAN": 0.95, "PBEsol": 0.94, "RPBE": 0.86}}, {"defect": "N as an interstitial", "searched": {"PET-MAD": {"starts": 122, "forms": 61, "paths": 984}, "r²SCAN": {"forms": 36, "paths": 20, "further_tops_looked_at": 63}}, "forms": [{"form": "A", "N": {"height_A": 1.59, "neighbours_A": {"W": [2.06, 2.07, 2.07, 2.12, 2.14]}, "next_atom_beyond_those_A": 3.1, "Voronoi_volume_A3": 11.9, "Bader_charge_e": -1.53}, "host_atoms_well_off_their_sites": 2, "over_the_lowest_form_eV": {"r²SCAN": 0.0}}, {"form": "B", "N": {"height_A": 0.59, "neighbours_A": {"W": [2.05, 2.06, 2.07, 2.14, 2.15]}, "next_atom_beyond_those_A": 3.08, "Voronoi_volume_A3": 11.9, "Bader_charge_e": -1.53}, "over_the_lowest_form_eV": {"r²SCAN": 0.01}}, {"form": "C", "N": {"height_A": 0.46, "neighbours_A": {"W": [2.07, 2.13, 2.13, 2.18, 2.2]}, "next_atom_beyond_those_A": 2.76, "Voronoi_volume_A3": 10.8, "Bader_charge_e": -1.57}, "host_atoms_well_off_their_sites": 2, "over_the_lowest_form_eV": {"r²SCAN": 0.35}}, {"form": "D", "N": {"height_A": 1.32, "neighbours_A": {"W": [1.95, 1.96, 2.01, 2.05]}, "next_atom_beyond_those_A": 3.21, "Voronoi_volume_A3": 12.6, "Bader_charge_e": -1.5}, "host_atoms_well_off_their_sites": 1, "over_the_lowest_form_eV": {"r²SCAN": 0.46}}, {"form": "E", "N": {"height_A": 3.13, "neighbours_A": {"W": [1.93, 1.96, 2.11, 2.11, 2.12]}, "next_atom_beyond_those_A": 3.33, "Voronoi_volume_A3": 11.1, "Bader_charge_e": -1.58}, "host_atoms_well_off_their_sites": 2, "over_the_lowest_form_eV": {"r²SCAN": 1.14}}, {"form": "F", "N": {"height_A": 2.21, "neighbours_A": {"W": [2.03, 2.05, 2.06, 2.06, 2.1]}, "next_atom_beyond_those_A": 2.7, "Voronoi_volume_A3": 10.3, "Bader_charge_e": -1.57}, "host_atoms_well_off_their_sites": 2, "over_the_lowest_form_eV": {"r²SCAN": 1.28}}, {"form": "G", "N": {"height_A": 2.1, "neighbours_A": {"W": [1.97, 1.98, 2.13, 2.2, 2.22, 2.32]}, "next_atom_beyond_those_A": 3.39, "Voronoi_volume_A3": 9.7, "Bader_charge_e": -1.65}, "host_atoms_well_off_their_sites": 1, "over_the_lowest_form_eV": {"r²SCAN": 1.5}}, {"form": "H", "N": {"height_A": 2.97, "neighbours_A": {"W": [2.07, 2.09, 2.13, 2.13, 2.17, 2.38]}, "next_atom_beyond_those_A": 3.38, "Voronoi_volume_A3": 10.8, "Bader_charge_e": -1.59}, "host_atoms_well_off_their_sites": 3, "over_the_lowest_form_eV": {"r²SCAN": 1.9}}], "lowest_form_over_the_lowest_state_of_N_here_eV": {"r²SCAN": 0.0, "PBEsol": 0.0, "RPBE": 0.0}, "main_hops": [{"hop": 1, "between_forms": ["C", "A"], "atoms_that_move_A": [["N", 2.08]], "N_at_the_top": {"height_A": 0.51, "neighbours_A": {"W": [2.04, 2.29, 2.29, 2.32, 2.34]}, "next_atom_beyond_those_A": 2.66, "Voronoi_volume_A3": 12.3, "Bader_charge_e": -1.45}, "top_over_its_two_ends_eV": {"r²SCAN": [0.57, 0.92]}, "top_over_the_lowest_form_eV": {"r²SCAN": 0.92}}, {"hop": 2, "between_forms": ["A", "A"], "atoms_that_move_A": [["N", 1.77]], "N_at_the_top": {"height_A": 1.63, "neighbours_A": {"W": [1.97, 1.99, 2.05]}, "next_atom_beyond_those_A": 2.66, "Voronoi_volume_A3": 12.3, "Bader_charge_e": -1.43}, "top_over_its_two_ends_eV": {"r²SCAN": [0.97, 0.97]}, "top_over_the_lowest_form_eV": {"r²SCAN": 0.97}}, {"hop": 3, "between_forms": ["F", "G"], "atoms_that_move_A": [["N", 1.73]], "N_at_the_top": {"height_A": 1.96, "neighbours_A": {"W": [1.99, 1.99, 2.02, 2.09]}, "next_atom_beyond_those_A": 2.55, "Voronoi_volume_A3": 10.3, "Bader_charge_e": -1.51}, "top_over_its_two_ends_eV": {"r²SCAN": [1.08, 0.86]}, "top_over_the_lowest_form_eV": {"r²SCAN": 2.36}}, {"hop": 4, "between_forms": ["G", "D"], "atoms_that_move_A": [["N", 2.07]], "N_at_the_top": {"height_A": 2.04, "neighbours_A": {"W": [1.9, 1.91, 1.98, 2.21]}, "next_atom_beyond_those_A": 2.93, "Voronoi_volume_A3": 11.7, "Bader_charge_e": -1.53}, "top_over_its_two_ends_eV": {"r²SCAN": [0.91, 1.96]}, "top_over_the_lowest_form_eV": {"r²SCAN": 2.42}}, {"hop": 5, "between_forms": ["H", "F"], "atoms_that_move_A": [["N", 2.12], ["W", 1.2], ["W", 0.98]], "N_at_the_top": {"height_A": 2.46, "neighbours_A": {"W": [2.0, 2.03, 2.03]}, "next_atom_beyond_those_A": 2.53, "Voronoi_volume_A3": 12.0, "Bader_charge_e": -1.39}, "top_over_its_two_ends_eV": {"r²SCAN": [0.98, 1.6]}, "top_over_the_lowest_form_eV": {"r²SCAN": 2.88}}, {"hop": 6, "between_forms": ["H", "E"], "atoms_that_move_A": [["W", 1.52], ["N", 1.48]], "N_at_the_top": {"height_A": 3.29, "neighbours_A": {"W": [1.89, 1.89, 2.19, 2.21, 2.21, 2.32]}, "next_atom_beyond_those_A": 3.47, "Voronoi_volume_A3": 9.4, "Bader_charge_e": -1.66}, "top_over_its_two_ends_eV": {"r²SCAN": [1.34, 2.09]}, "top_over_the_lowest_form_eV": {"r²SCAN": 3.24}}], "lowest_route_along_[1-10]": {"hops_in_a_repeat": 3, "repeat_A": {"[1-10]": 4.48, "[33-1]": 0.0}, "highest_hop": 2, "migration_barrier_eV": {"r²SCAN": 0.97, "PBEsol": 0.99, "RPBE": 0.91}}, "lowest_route_along_[33-1]": {"hops_in_a_repeat": 7, "repeat_A": {"[1-10]": 0.0, "[33-1]": 6.91}, "highest_hop": 6, "migration_barrier_eV": {"r²SCAN": 3.24, "PBEsol": 3.21, "RPBE": 3.01}}}], "result": {"in the perfect crystal": {"carried_in_r²SCAN_by": "N as an interstitial", "activation_energy_eV": {"r²SCAN": 0.82, "PBEsol": 0.76, "RPBE": 0.68}}, "along [1-10]": {"carried_in_r²SCAN_by": "N as an interstitial", "activation_energy_eV": {"r²SCAN": 0.97, "PBEsol": 0.99, "RPBE": 0.91}}, "along [33-1]": {"carried_in_r²SCAN_by": "N as an interstitial", "activation_energy_eV": {"r²SCAN": 3.24, "PBEsol": 3.21, "RPBE": 3.01}}, "segregation_energy_eV_negative_if_bound": {"r²SCAN": -2.8, "PBEsol": -2.7, "RPBE": -2.58}, "easiest_top_over_the_lowest_state_in_the_perfect_crystal_eV": {"r²SCAN": -1.83, "PBEsol": -1.71, "RPBE": -1.68}, "easiest_direction_less_the_perfect_crystal_eV": {"r²SCAN": 0.14, "PBEsol": 0.23, "RPBE": 0.23}, "agreement": "The methods agree on the sign. In r²SCAN, PBEsol and RPBE the activation energy is higher along the boundary. They span 0.09 eV, or 39% of the largest.", "with_the_segregation_energy_counted": {"about": "That difference plus the segregation energy is the change in the activation energy of the flux of N, while it's dilute and in equilibrium with the perfect crystal. A strongly bound one soon fills its sites, and then gains less.", "easiest_direction_less_the_perfect_crystal_eV": {"r²SCAN": -2.65, "PBEsol": -2.47, "RPBE": -2.35}, "agreement": "The methods agree on the sign. In r²SCAN, PBEsol and RPBE that flux has a lower activation energy along the boundary. They span 0.30 eV, or 11% of the largest."}, "log10_rates": {"about": "The common logarithm of (kT/h) exp(−E/kT), per second, with that activation energy as E. The prefactor is assumed, and entropies and correlation are left out, so it may be off by a few powers of ten.", "at_100_C": {"easiest direction": {"r²SCAN": -0.2, "PBEsol": -0.5, "RPBE": 0.6, "spread": 1.1}, "perfect crystal": {"r²SCAN": 1.8, "PBEsol": 2.6, "RPBE": 3.7, "spread": 1.9}}, "at_400_C": {"easiest direction": {"r²SCAN": 5.9, "PBEsol": 5.7, "RPBE": 6.3, "spread": 0.6}, "perfect crystal": {"r²SCAN": 7.0, "PBEsol": 7.5, "RPBE": 8.1, "spread": 1.1}}}}, "structures": {"of": "N as an interstitial, at the boundary, relaxed in r²SCAN", "cell_A": [[4.4816, 6.9066, 0.0], [-4.4816, 6.9066, 0.0], [0.0, 0.0, 26.3751]], "boundary_at_z_A": 13.19, "symbols": "W W W W W W W W W W W W W W W W W W W W W W W W W W W W W W W W W W W W W W W W W W W W W W W W W W W W W W W W W W W W W W W W W W W W W W W W W W W W W W W W W W W W W W W W W W W W W W W W W W W W N", "lowest_form_A": [[3.36, 4.74, 0.91], [1.12, 0.14, 1.13], [3.36, 2.19, 1.66], [3.36, 4.65, 24.53], [1.12, 2.42, 25.36], [3.36, 0.31, 25.9], [1.12, 5.02, 25.92], [3.36, 11.64, 0.91], [1.12, 7.05, 1.13], [3.36, 9.09, 1.66], [3.36, 11.56, 24.53], [1.12, 9.33, 25.36], [3.36, 7.21, 25.9], [1.12, 11.92, 25.92], [1.12, 4.35, 2.3], [3.36, 6.6, 2.75], [1.12, 1.84, 3.22], [3.36, 4.0, 3.82], [1.12, 6.21, 4.28], [3.36, 1.47, 4.8], [1.12, 3.65, 5.32], [3.36, 5.82, 5.83], [1.13, 1.1, 6.32], [3.37, 3.27, 6.86], [1.13, 5.46, 7.37], [3.38, 0.71, 7.89], [1.12, 2.91, 8.36], [3.38, 5.11, 8.9], [1.14, 0.3, 9.39], [3.37, 2.6, 9.88], [1.19, 4.7, 10.56], [3.36, 6.77, 11.04], [1.03, 2.03, 11.27], [3.35, 4.49, 13.26], [1.1, 6.63, 12.67], [3.34, 1.89, 12.63], [1.09, 2.21, 14.07], [3.34, 6.91, 14.42], [1.11, 4.77, 14.85], [3.35, 2.59, 15.49], [1.11, 0.37, 15.95], [3.35, 5.11, 16.45], [1.11, 2.93, 17.01], [3.35, 0.74, 17.5], [1.11, 5.46, 17.98], [3.35, 3.28, 18.52], [1.11, 1.09, 19.03], [3.35, 5.81, 19.55], [1.11, 3.62, 20.05], [3.36, 1.44, 20.59], [1.12, 6.16, 21.08], [3.36, 3.97, 21.57], [1.12, 1.79, 22.13], [3.36, 6.53, 22.63], [1.12, 4.31, 23.07], [3.36, 2.13, 23.73], [1.12, 0.01, 24.17], [1.12, 11.26, 2.3], [3.36, 13.51, 2.75], [1.12, 8.75, 3.22], [3.36, 10.91, 3.82], [1.12, 13.11, 4.27], [3.36, 8.38, 4.8], [1.12, 10.56, 5.31], [3.37, 12.73, 5.83], [1.12, 8.01, 6.33], [3.37, 10.18, 6.85], [1.13, 12.36, 7.35], [3.36, 7.63, 7.88], [1.13, 9.83, 8.34], [3.37, 11.98, 8.93], [1.12, 7.24, 9.42], [3.36, 9.48, 9.86], [1.13, 11.64, 10.5], [3.38, 13.66, 11.05], [1.15, 9.09, 11.27], [3.36, 11.38, 13.22], [1.12, 13.5, 12.65], [3.34, 8.79, 12.66], [1.1, 9.15, 14.03], [3.36, 13.79, 14.4], [1.12, 11.68, 14.86], [3.35, 9.5, 15.51], [1.11, 7.28, 15.95], [3.35, 12.02, 16.45], [1.11, 9.84, 17.0], [3.35, 7.64, 17.5], [1.11, 12.36, 17.99], [3.35, 10.18, 18.53], [1.11, 7.99, 19.03], [3.35, 12.72, 19.55], [1.11, 10.53, 20.05], [3.36, 8.35, 20.59], [1.11, 13.07, 21.08], [3.36, 10.87, 21.57], [1.12, 8.7, 22.13], [3.36, 13.44, 22.63], [1.12, 11.21, 23.07], [3.36, 9.04, 23.73], [1.12, 6.92, 24.17], [2.48, 3.46, 11.6]], "top_of_the_easiest_route_A": [[3.36, 4.74, 0.91], [1.12, 0.14, 1.13], [3.36, 2.19, 1.66], [3.36, 4.65, 24.53], [1.12, 2.42, 25.36], [3.36, 0.31, 25.9], [1.12, 5.02, 25.92], [3.36, 11.64, 0.91], [1.12, 7.05, 1.13], [3.36, 9.09, 1.66], [3.36, 11.56, 24.53], [1.12, 9.33, 25.36], [3.36, 7.21, 25.9], [1.12, 11.92, 25.92], [1.12, 4.35, 2.3], [3.36, 6.6, 2.75], [1.12, 1.84, 3.22], [3.36, 4.0, 3.82], [1.12, 6.21, 4.27], [3.36, 1.47, 4.8], [1.12, 3.65, 5.31], [3.36, 5.83, 5.83], [1.12, 1.1, 6.32], [3.36, 3.27, 6.84], [1.12, 5.46, 7.35], [3.36, 0.69, 7.86], [1.12, 2.93, 8.35], [3.36, 5.13, 8.89], [1.13, 0.33, 9.41], [3.36, 2.56, 9.82], [1.15, 4.76, 10.51], [3.36, 6.82, 11.02], [1.1, 2.17, 11.27], [3.36, 4.48, 13.3], [1.12, 6.61, 12.66], [3.36, 1.83, 12.67], [1.12, 2.22, 14.06], [3.36, 6.92, 14.44], [1.12, 4.76, 14.86], [3.36, 2.58, 15.5], [1.12, 0.37, 15.96], [3.36, 5.11, 16.46], [1.12, 2.93, 17.01], [3.36, 0.74, 17.51], [1.12, 5.46, 18.0], [3.36, 3.28, 18.53], [1.12, 1.09, 19.04], [3.36, 5.81, 19.56], [1.12, 3.62, 20.06], [3.36, 1.44, 20.6], [1.12, 6.16, 21.08], [3.36, 3.96, 21.58], [1.12, 1.79, 22.14], [3.36, 6.53, 22.63], [1.12, 4.3, 23.07], [3.36, 2.13, 23.74], [1.12, 0.01, 24.17], [1.12, 11.26, 2.3], [3.36, 13.51, 2.74], [1.12, 8.75, 3.22], [3.36, 10.91, 3.82], [1.12, 13.12, 4.27], [3.36, 8.38, 4.8], [1.12, 10.56, 5.31], [3.36, 12.73, 5.83], [1.12, 8.01, 6.32], [3.36, 10.19, 6.85], [1.12, 12.36, 7.35], [3.36, 7.64, 7.88], [1.12, 9.84, 8.35], [3.36, 11.98, 8.95], [1.11, 7.24, 9.41], [3.36, 9.47, 9.87], [1.09, 11.67, 10.51], [3.36, 13.65, 11.05], [1.14, 9.08, 11.27], [3.36, 11.36, 13.23], [1.12, 13.52, 12.66], [3.36, 8.8, 12.65], [1.12, 9.12, 14.06], [3.36, 13.76, 14.43], [1.12, 11.67, 14.86], [3.36, 9.5, 15.51], [1.12, 7.27, 15.96], [3.36, 12.01, 16.46], [1.12, 9.84, 17.01], [3.36, 7.64, 17.51], [1.12, 12.36, 18.0], [3.36, 10.18, 18.54], [1.12, 7.99, 19.04], [3.36, 12.72, 19.55], [1.12, 10.53, 20.06], [3.36, 8.35, 20.6], [1.12, 13.07, 21.08], [3.36, 10.87, 21.58], [1.12, 8.7, 22.14], [3.36, 13.44, 22.63], [1.12, 11.21, 23.07], [3.36, 9.04, 23.73], [1.12, 6.92, 24.17], [3.36, 3.55, 11.55]]}, "run_times": ["search for forms and paths on the learned potential PET-MAD, 22 runs (100 to 129 atoms): 1 to 994 s each on 8 vCPUs (AMD EPYC, AMD EPYC 9755, Intel Xeon).", "search for forms and paths on the learned potential PET-MAD, 2 runs (100 to 101 atoms): 13 to 3,355 s each on 16 vCPUs (AMD EPYC, Intel Xeon 6975P-C).", "force constants on the learned potential PET-MAD, from which DFT's optimiser starts, 22 runs (100 to 101 atoms): 27 to 130 s each on 8 vCPUs (AMD EPYC, AMD EPYC 9755, Intel Xeon).", "r²SCAN relaxations of forms, paths and saddles in the DFT code, 24 runs (100 to 101 atoms): 12 to 179 s each on one H100.", "r²SCAN single point, with a search for lower electronic states, in the DFT code, 19 runs (100 to 129 atoms): 34 to 50 s each on one H100.", "PBEsol stresses of the perfect crystal, for its lattice, in the DFT code (1 atoms): 4 s on 16 vCPUs (AMD EPYC).", "PBEsol single point, with a search for lower electronic states, in the DFT code, 9 runs (100 to 129 atoms): 16 to 26 s each on one H100.", "RPBE stresses of the perfect crystal, for its lattice, in the DFT code (1 atoms): 5 s on 16 vCPUs (AMD EPYC).", "RPBE single point, with a search for lower electronic states, in the DFT code, 9 runs (100 to 129 atoms): 18 to 24 s each on one H100.", "r²SCAN relaxations of forms, paths and saddles in the DFT code, 3 runs (128 to 129 atoms): 402 to 772 s each on 8 vCPUs (AMD EPYC 9755).", "PBEsol single point, with a search for lower electronic states, in the DFT code, 2 runs (128 atoms): 151 to 224 s each on 16 vCPUs (Intel Xeon, Intel Xeon 6975P-C).", "RPBE single point, with a search for lower electronic states, in the DFT code, 2 runs (128 atoms): 161 to 292 s each on 16 vCPUs (Intel Xeon, Intel Xeon 6975P-C).", "r²SCAN single point, with a search for lower electronic states, in the DFT code (128 atoms): 710 s on 16 vCPUs (Intel Xeon)."]}